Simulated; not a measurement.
{"formula": "Ho2O3", "space_group": "C2/m", "property": "elastic stiffness", "method": {"name": "r²SCAN, from the stresses under strains of about 1% with the atoms relaxed, at 0 K", "program": "our DFT code", "known_error": "In our tests of r²SCAN on semiconductors and insulators without moments, the bulk modulus was typically 6% from the measured one (167 crystals), and the shear modulus 4%, mostly too high (57)."}, "notes": ["The constants are the independent ones, in Voigt's notation, with x along a and y in the plane of a and b.", "The first three moduli are a polycrystal's, as Hill's means of Reuss's and Voigt's bounds, and they give the sound speeds and the Debye temperature. The hydrostatic bulk modulus is a single crystal's, in the limit of zero pressure. The minimum conductivity is Cahill's estimate of what vibrations alone would carry in the same solid fully disordered, at high temperature, and isn't the crystal's.", "An elastically stable crystal can still have unstable vibrations.", "With 4f held in the core, any softening from those electrons' order or their response to a strain is left out. In our tests on 19 such crystals of trivalent lanthanides, eight of them elements, the bulk modulus was typically 4% from the measured one.", "The remaining notes are on the crystal's structure and ground state.", "A real form can lie above another if it is made at high pressure or temperature. DFT can also misrank two forms, as r²SCAN puts rutile above anatase, and hcp Co above bcc.", "Ho is calculated as trivalent, with its 4f electrons held in the core, so their moment and levels are left out. Its PAW file is pslibrary's, regenerated with an added f projector that was set by agreement with VASP.", "The gap in r²SCAN is usually too narrow, but the 4f levels that are left out, above all Pr's and Tb's, can really lie inside a wide gap, and make the real one narrower still."], "caution": "The crystal's structure or ground state is in some doubt; see the notes after the results.", "values": {"bulk_modulus_GPa": 165, "shear_modulus_GPa": 73.8, "young_modulus_GPa": 193, "poisson_ratio": 0.31, "elastically_stable": true, "elastic_constants_GPa": {"C11": 215, "C12": 138, "C13": 96.1, "C22": 293, "C23": 103, "C33": 327, "C44": 43.7, "C55": 82.4, "C66": 104, "C15": 19.5, "C25": 19.2, "C35": -5.7, "C46": 8.2}, "density_g_per_cm3": 9.36, "hydrostatic_bulk_modulus_GPa": 162, "bulk_modulus_bounds_GPa": [162, 168], "shear_modulus_bounds_GPa": [68.3, 79.2], "universal_anisotropy_index": 0.84, "bulk_over_shear_modulus": 2.23, "young_moduli_along_x_y_z_GPa": [140, 197, 272], "linear_compressibilities_along_x_y_z_per_TPa": [3.05, 1.44, 1.69], "longitudinal_sound_speed_km_per_s": 5.3, "transverse_sound_speed_km_per_s": 2.81, "mean_sound_speed_km_per_s": 3.14, "debye_temperature_K": 393, "minimum_lattice_thermal_conductivity_W_per_m_K": 1.1}, "measured": ["Measured on Ho2O3 (Mn2O3 type, Ia-3): Debye temperature 376.9 K (polycrystal, 298 K, from elastic constants).", "Measured on Ho2O3 (Ia-3): Poisson's ratio 0.29 (293 K).", "Measured on Ho2O3 (Ia-3): Poisson's ratio 0.29 (ceramic, 298 K, extrapolated to zero porosity).", "Measured on Ho2O3 (Ia-3): Young's modulus 175 GPa (powder, sonic resonance).", "Measured on Ho2O3 (Ia-3): Young's modulus 172 GPa (ceramic, 298 K, extrapolated to zero porosity).", "Measured on Ho2O3 (Ia-3): Young's modulus 175 GPa.", "Measured on Ho2O3 (Ia-3): bulk modulus 155 GPa (powder, equation of state).", "Measured on Ho2O3 (Mn2O3 type, Ia-3): bulk modulus 133.7 GPa (polycrystal, 298 K, isothermal, resonance).", "Measured on Ho2O3 (Ia-3): bulk modulus 134 GPa (293 K).", "Measured on Ho2O3 (Ia-3): density 8.41 g/cm³.", "Measured on Ho2O3 (cubic, Ia-3): density 8310 kg/m³.", "Measured on Ho2O3 (Mn2O3 type, Ia-3): longitudinal speed of sound 5.139 km/s (polycrystal, 298 K, resonance).", "Measured on Ho2O3 (Ia-3): shear modulus 66.9 GPa (ceramic, 298 K, extrapolated to zero porosity).", "Measured on Ho2O3 (Mn2O3 type, Ia-3): transverse speed of sound 2.793 km/s (polycrystal, 298 K, resonance)."], "structure": {"cell": {"a": 13.844, "b": 3.458, "c": 8.539, "beta": 100.11}, "sites": [["Ho", "4i", 0.1351, 0, 0.4868], ["Ho", "4i", 0.1908, 0, 0.1373], ["Ho", "4i", 0.4671, 0, 0.1866], ["O", "2a", 0, 0, 0], ["O", "4i", 0.029, 0, 0.6565], ["O", "4i", 0.2935, 0, 0.3767], ["O", "4i", 0.3253, 0, 0.0303], ["O", "4i", 0.3722, 0, 0.7178]], "relaxed_in": "r²SCAN", "starting_structure": "a calculated one from the Materials Project"}, "ground_state": {"method": "r²SCAN", "program": "our DFT code", "energy_above_hull_meV_per_atom": 31, "magnetic_order_without_4f_moments": "none"}, "notes_on_the_results": {"notes": ["The remaining notes are on the crystal's structure and ground state.", "The crystal lies 31 meV per atom above another structure of this formula, a measured one (COD 2101512) in space group Ia-3."]}, "run_times": {"this_property": ["Our DFT code, r²SCAN relaxation in a fixed cell for the elastic constants, 9 runs (15 atoms, 108 k-points): from 10 s (2 steps) to 40 s (4 steps) on 16 vCPUs, summing to 2.7 min."]}}